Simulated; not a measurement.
{"formula": "SrPd8Cu4", "space_group": "I4/mmm", "property": "optical response and colour of a metal", "method": {"name": "r²SCAN", "program": "dft", "known_error": "In our tests on 21 metals, its reflectance near 633 nm missed the measured one by 4 percentage points in the median, but by 19 to 28 in copper, TiN and AuAl₂, and in an earlier test by 38 in VN."}, "notes": ["The spectrum is that of independent particles, without local fields or spin–orbit coupling. The free electrons' damping isn't calculated, but taken as 0.1 eV. The transitions between bands are smeared by 0.1 eV, and their lifetimes, which would smooth peaks and dips, are left out.", "A reflectance is a flat surface's at normal incidence, and the colour is that of its mirror reflection in daylight. They and ε are means over polarisations. The film is free-standing and has that mean ε, and the sunlight is AM1.5G. The sphere is far smaller than the wavelength, and a value for a range is a mean over photon energy.", "r²SCAN puts the filled d bands of Cu too high, so any transitions from them begin too low, in a true metal by some tenths of an eV.", "The lowest plasmon is taken as the first energy at which ε₁ rises through zero with an ε₂ under 2, or under 5 if that zero is sharp. The strongest peak of energy loss can lie far higher."], "values": {"unscreened_plasma_energy_of_free_electrons_eV": 3.68, "polarisation_of_plasmon_and_onset": "none, as they are those of the mean ε", "lowest_plasmon_eV": 7.66, "interband_onset_eV": null, "reflectance_percent": {"450 nm": 51, "550 nm": 54, "633 nm": 56, "650 nm": 57}, "permittivity_at_633_nm": {"ε1": -3.2, "ε2": 19}, "interband_ε2": {"0.5 eV": 66, "0.75 eV": 46, "1 eV": 33, "1.25 eV": 27, "1.5 eV": 23, "2 eV": 19, "3 eV": 13, "5 eV": 5.4}, "plasmonic_quality_−ε1/ε2_at_633_nm": 0.17, "colour_CIELAB": {"L*": 79, "a*": 1, "b*": 4, "C*": 4}, "sunlight_absorbed_by_an_opaque_piece_percent": 41, "daylight_through_a_10_nm_film_percent": 26, "width_of_hyperbolic_range_eV": 0.0, "absorption_of_a_small_sphere_in_water_um2_per_um3": {"400 to 700 nm": 17, "700 to 1350 nm": 5.5}, "mean_interband_ε2_from_800_to_2500_nm": 37}, "structure": {"cell": {"a": 8.937, "c": 4.966}, "sites": [["Sr", "2a", 0, 0, 0], ["Pd", "8i", 0.3513, 0, 0], ["Pd", "8j", 0.2777, 0.5, 0], ["Cu", "8f", 0.25, 0.25, 0.25]], "relaxed_in": "r²SCAN", "starting_structure": "a calculated one from the Alexandria database"}, "ground_state": {"method": "r²SCAN", "program": "dft", "energy_above_hull_meV_per_atom": 15, "magnetic_order": "none"}, "notes_on_the_results": {"notes": ["The free electrons' plasma energy is 3.68 eV (3.6 across c and 3.7 along c). With the transitions between bands, the lowest plasmon lies at 7.66 eV, where the mean ε₁ rises through zero and ε₂, with the free electrons' part, is 1.5. By axis, the lowest plasmons are: 7.70 eV across c and 7.52 eV (a zero at 1.41 eV is too damped) along c.", "The mean ε₂ of the transitions between bands is already over 1 at 0.3 eV, the lowest energy that is looked at, so no onset is given. A clear window, in which it stays under 1 just above the plasmon, is looked for only where the plasmon lies under 5 eV.", "At 633 nm, by axis, ε is −5.1 + 21i across c and 0.62 + 17i along c. Depending on the polarisation, it reflects 59% across c and 50% along c, a contrast of 9 points.", "The absorption of a small sphere of it in water has no strong, clear peak between 0.5 and 5 eV, but rises to 99 μm² per μm³ by 5 eV. The sphere's plasmon needs ε₁ near −3.5 and a small ε₂.", "From 1.89 eV to 2.83 eV, ε₁ is negative for one polarisation and positive for another, and that is the widest of several such stretches. But to count as hyperbolic it has to be larger in size than ε₂ in both, and no such range is 0.05 eV wide. Within that stretch it comes nearest at 2.24 eV, where ε is −5.5 + 16i across c and 2.3 + 17i along c."]}, "run_times": {"this_property": ["r²SCAN single point with independent-particle optics (13 atoms, 320 k-points, 80-point k-mesh for the optics, 223 bands, k·p interpolation between the k-points): 2.4 min on 4 vCPUs (AMD EPYC)."]}}